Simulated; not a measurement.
{"formula": "CoAuS2", "space_group": "R-3m", "property": "surface energy and band edges", "of": {"face": "(0 1 -1 5)", "terminations": ["Au, with S at 1.05 Å beneath it as cut", "S, with Co at 0.14 Å beneath it as cut"]}, "method": {"name": "r²SCAN on a slab", "program": "dft"}, "notes": ["The cut breaks 7.1 Co–S (2.25 Å) and 3.5 Au–S (2.31 Å) bonds per nm², for the two new faces together.", "The slab's two sides differ, so its energy and stress are their means, and any pair of numbers is in the order of the terminations.", "The slab is bare and stoichiometric. A learned potential (PET-OMat) chose its cut.", "The values leave out spin–orbit coupling.", "The remaining notes are on the crystal's structure and ground state.", "With spin–orbit coupling a gap in r²SCAN is usually too narrow, so it needn't be nearer the real one than the gap without."], "caution": "Some of these results are doubtful; see the notes after them.", "structure": {"cell": {"a": 3.358, "c": 20.705}, "sites": [["Co", "3a", 0, 0, 0], ["Au", "3b", 0, 0, 0.5], ["S", "6c", 0, 0, 0.3883]], "relaxed_in": "r²SCAN", "starting_structure": "a calculated one from the Open Quantum Materials Database", "slab": {"atoms": 40, "thickness_A": 23.8, "surface_cell": {"a": 3.36, "b": 8.6, "gamma": 78.7}}}, "values": {"mean_surface_energy_J_per_m2": null, "ionisation_energy_eV": null, "electron_affinity_eV": null}, "ground_state": {"method": "r²SCAN", "program": "dft", "energy_above_hull_meV_per_atom": 0, "magnetic_order": "none"}, "notes_on_the_results": {"notes": ["As cut, the slab has an electric field inside, from a polar cut or from charge that passes between its sides, and it wasn't relaxed. Another termination of this face needn't have one. Such a field tilts a slab's levels, and makes its energy depend on its thickness. So its figures are unreliable, and none is given as a value.", "The remaining notes are on the crystal's structure and ground state.", "At its size, the gap in r²SCAN is typically 20 to 40% too narrow, by our tests, and can be under half the real one."], "on_the_method": {"known_error": "None applies, since it gives no value."}}, "run_times": {"this_property": ["The learned potential PET-OMat, first guess at the structure, which DFT may not use (4 atoms): 6 s on 4 vCPUs (AMD EPYC).", "The learned potential PET-OMat, screening and relaxations of candidate slabs, 3 runs (at most 128 atoms): from 26 s (1 face) to 3.0 min (12 faces) on 16 vCPUs (AMD EPYC), summing to 4.4 min.", "r²SCAN relaxation in a fixed cell, 6 runs (cell with vacuum): from 24 s (28 atoms, 16 k-points, 4 steps) to 1.7 min (80 atoms, 14 k-points, 4 steps) on 16 vCPUs (Intel Xeon), summing to 5.2 min.", "r²SCAN single point, 9 runs (cell with vacuum): from 7 s (28 atoms, 20 k-points) to 4.4 min (40 atoms, 119 k-points) on 16 vCPUs, summing to 10 min.", "r²SCAN single point, 7 runs: from 19 s (4 atoms, 468 k-points) to 2.1 min (4 atoms, 3,332 k-points) on 4 vCPUs (Intel Xeon), summing to 5.2 min.", "r²SCAN single point with band energies, 3 runs (cell with vacuum): from 18 s (32 atoms, 36 k-points, bands at 28 k-points) to 4.0 min (80 atoms, 18 k-points, bands at 23 k-points) on 16 vCPUs, summing to 5.2 min.", "r²SCAN single point with band energies, 2 runs (4 atoms, bands at 1 k-point): 5 s (256 k-points) and 6 s (432 k-points) on 4 vCPUs (Intel Xeon).", "HSE06 single point with band energies (4 atoms, 256 k-points, bands at 3 k-points): 20 s on 16 vCPUs (AMD EPYC).", "HSE06 single point, 3 runs (cell with vacuum): from 25 s (24 atoms, 15 k-points) to 72 s (56 atoms, 5 k-points) on 16 vCPUs, summing to 2.7 min.", "Together these used 7.8 vCPU-hours.", "These runs were for 4 cuts of its faces together."]}}